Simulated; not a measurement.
{"formula": "Ni3Sn2", "space_group": "R-3m", "property": "plasma frequency and Fermi velocity", "method": {"name": "r²SCAN", "program": "The DFT code and BoltzTraP2 26.3.1", "known_error": "In our tests on 28 metals, its plasma frequencies missed the measured ones by 13% in the median and were mostly too high, most of all in the magnets Fe and FeSn, at 1.7 and 2.6 times the measured."}, "notes": ["BoltzTraP2 interpolated the bands from 423 irreducible k-points. The sums over the Fermi surface are at 300 K, without spin–orbit coupling. The plasma frequency is Drude's, unscreened. All electrons are taken to have one mean free path λ, which isn't calculated. Correlations that make electrons heavier are left out."], "caution": "The crystal's structure or ground state is in some doubt; see the notes after the results.", "structure": {"cell": {"a": 5.219, "c": 19.551}, "sites": [["Ni", "18h", 0.1608, 0.8392, 0.4415], ["Sn", "6c", 0, 0, 0.117], ["Sn", "6c", 0, 0, 0.33]], "relaxed_in": "r²SCAN", "starting_structure": "a guess, made by putting other elements into another crystal's structure, and relaxing or resizing it with learned potentials"}, "values": {"plasma_frequency_eV": 2.67, "rms_fermi_velocity_1e5_m_per_s": 2.78, "resistivity_times_mean_free_path_1e-16_ohm_m2": 20.6, "lowest_plasma_frequency_eV": 2.57, "highest_plasma_frequency_eV": 2.86, "resistivity_times_mean_free_path_along_best_axis_1e-16_ohm_m2": 18.9, "resistivity_times_mean_free_path_along_worst_axis_1e-16_ohm_m2": 21.6}, "ground_state": {"method": "r²SCAN", "program": "dft", "energy_above_hull_meV_per_atom": 30, "magnetic_order": "none"}, "notes_on_the_results": {"notes": ["The plasma frequency is 2.57 eV in the ab plane and 2.86 along c, with a root mean square of 2.67. On their own k-mesh, these sums have 0.54 states per eV and atom at the Fermi level.", "The resistivity times λ is 21.6 × 10⁻¹⁶ Ω m² in the ab plane and 18.9 along c, with a harmonic mean of 20.6.", "The remaining notes are on the crystal's structure and ground state.", "The crystal lies 30 meV per atom above another structure of this formula, one from the Materials Project in space group Pnma."]}, "run_times": {"this_property": ["r²SCAN single point with band energies (10 atoms, 320 k-points, bands at 72 k-points): 23 s on 4 vCPUs (Intel Xeon).", "r²SCAN single point with band energies, 4 runs (10 atoms, 320 k-points): from 12 s (bands at 165 k-points) to 24 s (bands at 320 k-points) on 16 vCPUs (Intel Xeon), summing to 73 s.", "BoltzTraP2, band interpolation and Boltzmann transport, 3 runs (10 atoms, 7 bands): from 3 s (165 irreducible k-points) to 4 s (423 irreducible k-points) on 4 vCPUs, summing to 11 s.", "Together these used 22 vCPU-minutes."]}}